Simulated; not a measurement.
{"formula": "NiAu2", "space_group": "I4/mmm", "property": "Bader charges", "method": {"name": "r²SCAN, with Bader's analysis of the density", "program": "our DFT code", "known_error": "In our tests on over 100 crystals, our DFT code's and VASP's mean charges of an element differed by 0.01 e in the median, and by about 0.3 e at most, in perchlorates, where our DFT code's match a calculation with all the electrons."}, "notes": ["A Bader charge is not an oxidation state: in a salt it's usually smaller, and in an alloy it also counts how the atoms share the space.", "Our own script averages the atoms' charges, and gives any maximum of the density on a bond between two like atoms of a non-metal or metalloid to those atoms.", "Electrons between the atoms, as in an electride, count as an atom's unless the density has a maximum there.", "The values leave out spin–orbit coupling."], "caution": "The crystal's structure or ground state is in some doubt; see the notes after the results.", "structure": {"cell": {"a": 2.887, "c": 11.031}, "sites": [["Ni", "2a", 0, 0, 0], ["Au", "4e", 0, 0, 0.3466]], "relaxed_in": "r²SCAN", "starting_structure": "a calculated one from the Alexandria database"}, "values": {"mean_charges_e": {"Ni": 0.42, "Au": -0.21}, "mean_basin_volumes_Å3": {"Ni": 10.6, "Au": 17.7}}, "ground_state": {"method": "r²SCAN", "program": "our DFT code", "energy_above_hull_meV_per_atom": 77, "magnetic_order": "antiferromagnetic"}, "notes_on_the_results": {"notes": ["The remaining notes are on the crystal's structure and ground state.", "Only some starts reach its moments, and DFT often gives such a metal moments that the real one lacks, so this one's may not be real.", "In its magnetic order, a distortion strains the crystal by up to 0.6%, which is averaged out in the structure that is given."]}, "run_times": {"this_property": ["Our DFT code, r²SCAN single point with Bader charges (6 atoms, 972 k-points, spin-polarised): 7.0 min on 16 vCPUs (Intel Xeon)."]}}